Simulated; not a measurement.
{"formula": "AuRhO2", "space_group": "P6_3/mmc", "property": "effective masses", "method": {"name": "r²SCAN without spin–orbit coupling or phonons, as the bare bands' conductivity masses, averaged over each edge's carriers at 300 K", "program": "The DFT code and BoltzTraP2 26.3.1"}, "notes": ["A carrier's mass is the harmonic mean over directions.", "The distance to the next band is the least at one k-point, among the states within 0.1 eV of the edge.", "Spin–orbit coupling on its heavy atoms can change the masses markedly.", "Coordinates of k are in the reciprocal axes of the conventional cell."], "caution": "Some of these results are doubtful; see the notes after them.", "values": {"electron_mass_mₑ": 0.57, "electron_masses_by_direction_mₑ": {"in the ab plane": 0.62, "along c": 0.48}, "electron_density_of_states_mass_mₑ": 1.9, "effective_density_of_conduction_states_at_300_K_per_cm3": 6.8e+19, "conduction_bottom_at": "near k = (0.35, 0, 0)", "distance_to_the_next_conduction_band_eV": 0.88, "hole_mass_mₑ": 3.1, "hole_masses_by_direction_mₑ": {"in the ab plane": 2.4, "along c": 8.2}, "hole_density_of_states_mass_mₑ": 12, "effective_density_of_valence_states_at_300_K_per_cm3": 1e+21, "valence_top_at": "H", "distance_to_the_next_valence_band_eV": 0.0}, "structure": {"cell": {"a": 3.096, "c": 12.243}, "sites": [["Au", "2c", "1/3", "2/3", 0.25], ["Rh", "2a", 0, 0, 0], ["O", "4f", "1/3", "2/3", 0.0815]], "relaxed_in": "r²SCAN", "starting_structure": "a calculated one from the Alexandria database"}, "ground_state": {"method": "r²SCAN", "program": "dft", "energy_above_hull_meV_per_atom": 58, "magnetic_order": "none"}, "notes_on_the_results": {"notes": ["Two bands meet at the valence top, to within 5 meV.", "HSE06 puts the valence top near k = (0.37, 0.26, 0), so the holes' masses may differ from these.", "The gap of these bands, 0.72 eV, is well under HSE06's with spin–orbit coupling, 1.63, but HSE06 can overstate the gaps of such compounds, so either may be the nearer.", "The remaining notes are on the crystal's structure and ground state.", "In our tests on compounds of Rh, Ir, Pd, Pt or Au with oxygen or a halogen, so narrow a gap in r²SCAN was typically 45 to 65% narrower than HSE06's, which may itself be too wide."], "on_the_method": {"known_error": "We have no test on bands as narrow as its holes', whose masses depend strongly on the functional, and whose real carriers often hop as small polarons."}}, "run_times": {"this_property": ["r²SCAN single point with band energies, 4 runs (8 atoms, 300 k-points): from 7 s (bands at 63 k-points) to 12 s (bands at 240 k-points) on 4 vCPUs, summing to 37 s.", "r²SCAN single point with band energies, 2 runs (8 atoms, 300 k-points, bands at 320 k-points): 8 to 9 s each on 16 vCPUs (AMD EPYC).", "BoltzTraP2, band interpolation and Boltzmann transport (8 atoms, 3 bands, 516 irreducible k-points): 10 s on 4 vCPUs (AMD EPYC).", "Together these used 7.7 vCPU-minutes."]}}